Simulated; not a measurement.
{"formula": "Li4TaN3", "space_group": "Ibca", "property": "phonon spectrum", "method": {"name": "harmonic phonons by finite displacements in r²SCAN", "program": "The DFT code for the forces and phonopy 4.13 for the interpolation, with our own scripts for the force constants and sums", "known_error": "In our tests of r²SCAN on insulators without moments, the highest optical frequency at Γ, without any longitudinal shift, was typically 1.3% from the measured one (91 crystals) and the entropy at 298 K 1.2% (62), with nine in ten within about 6 and 4%, but one soft polar mode was 30% too low."}, "notes": ["The force constants are from frozen waves at 5 distinct wavevectors, on a superlattice that is at least 9 Å across.", "The LO–TO splitting is from Born charges and ε∞ found by perturbation theory with r²SCAN.", "The optical frequencies at Γ are without the shift of the longitudinal modes.", "On a superlattice under 10 Å across the displacements may be off by 5% or more, since it has few of the long waves on which they rest.", "The sums over the modes are given whether or not the crystal survives to each temperature, and leave out anharmonicity and thermal expansion.", "An instability between the calculated wavevectors could be missed, as could a weak one to a uniform strain.", "The Debye temperature is that of a Debye spectrum with the same mean frequency, and can lie far from the usual one, which rests on the sound waves.", "The dispersion's lines are in the reciprocal axes of the conventional cell, and run from Γ up to the wave that doubles the primitive cell. A point with * is interpolated, which is least sure for the lowest branches, and can make a real mode imaginary. At ζ = 0 the longitudinal modes have their shift for that direction. On a superlattice under 10 Å across, a low mode with * can be off by half or more, as one was in our test of HfVGe. Only the lowest and the highest modes are listed, and … stands for the rest.", "Wavevectors q are in the reciprocal axes of the conventional cell.", "The values leave out spin–orbit coupling.", "The remaining notes are on the crystal's structure and ground state.", "The gap in r²SCAN is typically 20 to 30% too narrow, by our tests."], "values": {"has_imaginary_modes": false, "highest_frequency_cm-1": 879, "optical_frequencies_at_gamma_cm-1": [99, 114, 120, 133, 144, 145, 147, 154, 170, 199, 215, 229, 240, 244, 248, 255, 256, 262, 265, 268, 271, 297, 301, 302, 321, 326, 330, 333, 349, 351, 354, 359, 360, 361, 365, 368, 368, 370, 376, 381, 390, 390, 401, 404, 408, 413, 425, 431, 437, 438, 439, 443, 448, 452, 455, 459, 459, 463, 483, 486, 488, 501, 503, 505, 516, 516, 525, 531, 531, 540, 553, 558, 560, 580, 584, 592, 594, 600, 611, 612, 616, 620, 622, 694, 713, 732, 732, 744, 829, 858, 862, 862, 865], "highest_longitudinal_frequency_at_gamma_cm-1": 876, "frequencies_at_zone_boundary_cm-1": {"q = (0, 1/2, 1/2)": [71, 71, 75, 75, 107, 107, 127, 127, 143, 143, 160, 160, 216, 216, 236, 236, 251, 251, 253, 253, 260, 260, 270, 270, 301, 301, 304, 304, 331, 331, 343, 343, 345, 345, 363, 363, 369, 369, 370, 370, 374, 374, 380, 380, 400, 400, 406, 406, 416, 416, 424, 424, 437, 437, 448, 448, 453, 453, 466, 466, 485, 485, 490, 490, 503, 503, 510, 510, 534, 534, 542, 542, 547, 547, 556, 556, 582, 582, 599, 599, 612, 612, 617, 617, 622, 622, 701, 701, 740, 740, 824, 824, 863, 863, 865, 865], "q = (0, 0, 1)": [71, 73, 82, 94, 94, 104, 110, 132, 139, 140, 159, 173, 192, 203, 237, 242, 244, 246, 249, 255, 266, 266, 276, 276, 292, 304, 318, 318, 329, 333, 337, 339, 349, 350, 352, 357, 367, 372, 373, 374, 379, 386, 389, 389, 391, 398, 400, 401, 406, 412, 413, 418, 426, 439, 445, 453, 464, 466, 467, 471, 474, 483, 484, 484, 497, 499, 515, 528, 536, 538, 539, 543, 544, 546, 552, 569, 578, 582, 598, 610, 613, 613, 617, 622, 622, 624, 674, 727, 737, 738, 801, 834, 857, 865, 871, 871], "q = (1/2, 1/2, 0)": [94, 94, 110, 110, 112, 112, 124, 124, 147, 147, 164, 164, 230, 230, 257, 257, 273, 273, 282, 282, 294, 294, 298, 298, 310, 310, 323, 323, 328, 328, 329, 329, 347, 347, 352, 352, 362, 362, 367, 367, 379, 379, 394, 394, 398, 398, 413, 413, 418, 418, 423, 423, 440, 440, 450, 450, 456, 456, 458, 458, 473, 473, 479, 479, 488, 488, 490, 490, 521, 521, 527, 527, 545, 545, 558, 558, 571, 571, 578, 578, 590, 590, 606, 606, 680, 680, 693, 693, 763, 763, 775, 775, 863, 863, 866, 866], "q = (1/2, 0, 1/2)": [98, 98, 106, 106, 116, 116, 131, 131, 148, 148, 153, 153, 228, 228, 238, 238, 274, 274, 287, 287, 297, 297, 302, 302, 307, 307, 324, 324, 330, 330, 346, 346, 347, 347, 349, 349, 352, 352, 365, 365, 385, 385, 392, 392, 402, 402, 405, 405, 419, 419, 428, 428, 443, 443, 448, 448, 455, 455, 463, 463, 468, 468, 476, 476, 482, 482, 490, 490, 521, 521, 529, 529, 547, 547, 560, 560, 567, 567, 574, 574, 594, 594, 605, 605, 676, 676, 703, 703, 738, 738, 793, 793, 859, 859, 870, 870]}, "dispersion_cm-1": {"(ζ, 0, 0)": {"ζ = 0": [0, 0, 0, 99, 114, 120, 133, 144, 145, 148, 154, 170, 199, 215, 229, 240, 244, "…", 744, 858, 862, 862, 865, 870], "ζ = 1/2*": [91, 98, 108, 110, 111, 125, 129, 136, 139, 149, 150, 158, 221, 223, 238, "…", 795, 858, 863, 863, 872], "ζ = 1": [71, 73, 82, 94, 95, 103, 110, 132, 139, 140, 159, 173, 192, 203, 237, "…", 834, 857, 865, 871, 871]}, "(0, ζ, 0)": {"ζ = 0": [0, 0, 0, 99, 114, 120, 133, 144, 145, 147, 156, 170, 199, 220, 229, 240, 244, "…", 829, 830, 858, 862, 862, 865], "ζ = 1/2*": [56, 59, 86, 96, 98, 101, 130, 135, 136, 141, 158, 164, 207, 222, 236, "…", 831, 861, 863, 864, 866], "ζ = 1": [71, 73, 82, 94, 95, 103, 110, 132, 139, 140, 159, 173, 192, 203, 237, "…", 834, 857, 865, 871, 871]}, "(0, 0, ζ)": {"ζ = 0": [0, 0, 0, 99, 114, 120, 133, 144, 145, 147, 154, 170, 211, 215, 229, 240, 244, "…", 801, 829, 862, 862, 865, 876], "ζ = 1/2*": [42, 44, 67, 92, 102, 117, 118, 136, 145, 154, 157, 164, 208, 210, 228, "…", 831, 860, 863, 868, 874], "ζ = 1": [71, 73, 82, 94, 95, 103, 110, 132, 139, 140, 159, 173, 192, 203, 237, "…", 834, 857, 865, 871, 871]}}, "density_of_states": {"bin_width_cm-1": 50, "percent_of_modes": [0, 3, 6, 3, 4, 9, 10, 12, 11, 11, 8, 7, 4, 3, 2, 2, 1, 4]}, "mean_frequency_cm-1": 424, "mean_frequency_by_element_cm-1": {"Li": 420, "Ta": 185, "N": 509}, "debye_temperature_of_the_mean_frequency_K": 813, "widest_gap_cm-1": 19, "branch_groups": [{"branches": 12, "range_cm-1": [0, 173], "kinetic_energy_percent": {"Ta": 82, "N": 12}}, {"branches": 84, "range_cm-1": [192, 879], "kinetic_energy_percent": {"Li": 56, "N": 41}}], "zero_point_energy_meV_per_atom": 78.8, "vibrational_free_energy_meV_per_atom": {"50 K": 79, "100 K": 78, "200 K": 72, "298 K": 60, "600 K": -10, "1000 K": -157}, "vibrational_entropy_J_per_K_mol_atoms": {"50 K": 0.6, "100 K": 2.6, "200 K": 8.6, "298 K": 14.7, "600 K": 29.0, "1000 K": 41.0}, "isochoric_heat_capacity_J_per_K_mol_atoms": {"50 K": 1.5, "100 K": 4.9, "200 K": 12.8, "298 K": 17.6, "600 K": 22.6, "1000 K": 24.0}, "isochoric_specific_heat_at_298_K_J_per_g_K": 0.561, "mean_on_site_force_constant_N_per_m": {"Li": 78, "Ta": 645, "N": 249}, "rms_displacement_along_one_axis_at_298_K_Å": {"Li": 0.104, "Ta": 0.058, "N": 0.076}, "rms_displacement_along_one_axis_at_0_K_Å": {"Li": 0.08, "Ta": 0.027, "N": 0.055}, "rms_displacement_by_axis_at_298_K_Å": {"Li": {"a": 0.105, "b": 0.104, "c": 0.103}, "Ta": {"a": 0.06, "b": 0.057, "c": 0.057}, "N": {"a": 0.077, "b": 0.076, "c": 0.076}}}, "structure": {"cell": {"a": 4.886, "b": 9.678, "c": 14.094}, "sites": [["Li", "8c", 0.093, 0, 0.25], ["Li", "8e", 0, 0.25, 0.2257], ["Li", "16f", 0.0239, 0.0354, 0.0854], ["Ta", "8e", 0, 0.25, 0.419], ["N", "8d", 0.25, 0.3659, 0], ["N", "16f", 0.1819, 0.1246, 0.8364]], "relaxed_in": "r²SCAN", "starting_structure": "a measured one from the Crystallography Open Database"}, "ground_state": {"method": "r²SCAN", "program": "dft", "energy_above_hull_meV_per_atom": 0, "magnetic_order": "none"}, "notes_on_the_results": {"notes": ["The zone's boundary is listed only where a wave doubles the cell. The softest mode there has 79% of its kinetic energy on Ta and 14% on N, and moves the atoms mostly along a."]}, "run_times": {"this_property": ["r²SCAN single point, 113 runs: from 6 s (32 atoms, 64 k-points) to 43 s (64 atoms, 32 k-points) on 16 vCPUs, summing to 41 min.", "r²SCAN DFPT permittivity and Born charges with their ground state (32 atoms, 45 k-points, further k-points of its own for the field's response): 16 s on 16 vCPUs (AMD EPYC).", "phonopy, phonon spectrum and thermal properties from given force constants (32 atoms): 12 s on 4 vCPUs (AMD EPYC).", "phonopy, phonon density of states from given force constants (32 atoms): 6 s on 4 vCPUs (AMD EPYC).", "phonopy, phonon dispersion from given force constants (32 atoms): 2 s on 4 vCPUs (AMD EPYC).", "Together these used 11 vCPU-hours."]}}